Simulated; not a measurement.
{"formula": "Pd2Au", "space_group": "Immm", "property": "optical response and colour of a metal", "method": {"name": "r²SCAN", "program": "dft", "known_error": "In our tests on 21 metals, its reflectance near 633 nm missed the measured one by 4 percentage points in the median, but by 19 to 28 in copper, TiN and AuAl₂, and in an earlier test by 38 in VN."}, "notes": ["The spectrum is that of independent particles, without local fields or spin–orbit coupling. The free electrons' damping isn't calculated, but taken as 0.1 eV. The transitions between bands are smeared by 0.1 eV, and their lifetimes, which would smooth peaks and dips, are left out.", "A reflectance is a flat surface's at normal incidence, and the colour is that of its mirror reflection in daylight. They and ε are means over polarisations. The film is free-standing and has that mean ε, and the sunlight is AM1.5G. The sphere is far smaller than the wavelength, and a value for a range is a mean over photon energy.", "r²SCAN puts the filled d bands of Au too high, so any transitions from them begin too low, in a true metal by some tenths of an eV. These are the figures of the magnetic order that is given, and can change much with that order. The plasma energy and colour can be far off if the moments are false.", "The lowest plasmon is taken as the first energy at which ε₁ rises through zero with an ε₂ under 2, or under 5 if that zero is sharp."], "caution": "The crystal's structure or ground state is in some doubt; see the notes after the results.", "structure": {"cell": {"a": 2.822, "b": 3.961, "c": 8.465}, "sites": [["Pd", "4i", 0, 0, 0.3321], ["Au", "2a", 0, 0, 0]], "relaxed_in": "r²SCAN", "starting_structure": "a calculated one from the Alexandria database"}, "values": {"unscreened_plasma_energy_of_free_electrons_eV": 6.11, "least_unscreened_plasma_energy_over_polarisations_eV": 5.87, "polarisation_of_plasmon_and_onset": "none, as they are those of the mean ε", "lowest_plasmon_eV": null, "interband_onset_eV": null, "reflectance_percent": {"450 nm": 58, "550 nm": 64, "633 nm": 67, "650 nm": 67}, "permittivity_at_633_nm": {"ε1": -11, "ε2": 19}, "interband_ε2": {"0.5 eV": 53, "0.75 eV": 44, "1 eV": 35, "1.25 eV": 30, "1.5 eV": 25, "2 eV": 18, "3 eV": 9.9, "5 eV": 4.9}, "plasmonic_quality_−ε1/ε2_at_633_nm": 0.61, "colour_CIELAB": {"L*": 84, "a*": 0, "b*": 6, "C*": 6}, "sunlight_absorbed_by_an_opaque_piece_percent": 31, "daylight_through_a_10_nm_film_percent": 26, "width_of_hyperbolic_range_eV": 0.0, "absorption_of_a_small_sphere_in_water_um2_per_um3": {"400 to 700 nm": 19, "700 to 1350 nm": 4.1}, "mean_interband_ε2_from_800_to_2500_nm": 36}, "ground_state": {"method": "r²SCAN", "program": "dft", "energy_above_hull_meV_per_atom": 13, "magnetic_order": "ferromagnetic", "kind_of_order_is_decided_in_this_method": false}, "notes_on_the_results": {"notes": ["The free electrons' plasma energy is 6.11 eV (6.2 along a, 6.2 along b and 5.9 along c). The mean ε₁ first rises through zero at 6.81 eV, but with an ε₂ of 3.2 that is too damped to count as a plasmon. With such a loss a zero counts only if its width is under a fifth of its energy, and this one's width is more than that energy. The mean ε has no plasmon up to 24 eV.", "The mean ε₂ of the transitions between bands is already over 1 at 0.3 eV, the lowest energy that is looked at, so no onset is given.", "The absorption of a small sphere of it in water has no strong, clear peak between 0.5 and 5 eV, but rises to 94 μm² per μm³ by 5 eV. The sphere's plasmon needs ε₁ near −3.5 and a small ε₂.", "From 6.76 eV to 7.26 eV, ε₁ is negative for one polarisation and positive for another. But to count as hyperbolic it has to be larger in size than ε₂ in both, and no such range is 0.05 eV wide. Within that stretch it comes nearest at 7.04 eV, where ε is −0.18 + 3.3i along a, 0.09 + 3.1i along b and 0.29 + 2.9i along c.", "The remaining notes are on the crystal's structure and ground state.", "The magnetic order is undecided, since the lowest states are too close to rank with confidence. DFT often gives a metal weak moments that the real one lacks, so this one's may not be real.", "Spin–orbit coupling takes the ground state's largest spin moment from 0.21 to 0.11 μB."]}, "run_times": {"this_property": ["r²SCAN single point with independent-particle optics (3 atoms, 4,608 k-points, 26 empty bands, spin-polarised): 2.3 min on 16 vCPUs (AMD EPYC)."]}}